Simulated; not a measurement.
{"property": "capture of carriers at a defect's level", "host": "wurtzite AlN", "formula": "AlN", "space_group": "P6_3mc", "defect": "B on a site of Al next to an interstitial H", "symbol": "B_Al–H_i", "level": "(+1/0)", "series": ["Capture at the levels of B_Al–H_i in wurtzite AlN", "Capture at the (+1/0) level of B_Al in wurtzite AlN, alone and with a neighbouring defect", "Capture at the (+1/0) level of H_i in wurtzite AlN, alone and with a neighbouring defect"], "method": "Every value is calculated by DFT, and not measured, in our plane-wave PAW DFT code. Each is under its method's name: the screened hybrid HSE06; DD-r²SCAN, which is r²SCAN with a share of 1/ε∞ = 0.236 of unscreened exact exchange; the middle-range hybrid HISS; or plain r²SCAN, whose gap is too narrow. The cell has 160 sites, on r²SCAN's lattice, with one mean-value k-point and smooth cutoffs centred on 480 eV (HSE06 and HISS) and 510 eV (DD-r²SCAN and r²SCAN). Each charge's start came from a search of many sites, shapes and spins in r²SCAN and HSE06, on an earlier build. HSE06 relaxed those starts. To find two states that a downhill path joins, one charge's structure is then given the other charge and relaxed. Each method relaxed both states at those spins, and followed each along the line through the minima, with closed shells kept unpolarised. Lower electronic states were searched for at both minima's structures, and not at the other points. The points take a looser SCF tolerance than the default, which moved a test's energy by under 0.2 meV. Where the carrier leaves its orbital on the defect, the difference of the two curves is extended as a straight line. Levels have Kumagai and Oba's correction (Phys. Rev. B 89, 195205), and count from that method's own band edges. The ions beyond the cell are added, as a second vibration that a point charge displaces, to the relaxation energies, Huang–Rhys factors, light, barriers and cross-sections. Cross-sections follow Alkauskas, Yan and Van de Walle (Phys. Rev. B 90, 075202), on each method's anharmonic curves. All take HSE06's electron–phonon coupling with the bands within 26 meV of the edge, uncorrected for the cell's charge, and a point charge's Sommerfeld factor at HSE06's harmonic mean mass. That analysis is by our own code. There is no spin–orbit coupling, dispersion term, vibrational entropy or narrowing of the gap by vibrations.", "lab_check": {"result": "This kind missed most of the marks that were set before it was compared with measurements. Only its levels passed. The figures are HSE06's, mostly for Si, Ge and GaN, and no gate oxide or silicon nitride was checked.", "levels": "Passed in HSE06 and DD-r²SCAN, and missed in the other two. 55 of 57 were found, and missed by 0.13 eV on average (10% of the gap), and by up to 0.67. DD-r²SCAN's missed by 0.13, HISS's by 0.18 and r²SCAN's by 0.28. Differences within a host missed by 0.14 eV, which is 90% of their mean size, though those over 0.2 eV had the right sign in 93% of pairs. The only three in oxides (Ga₂O₃ and ZnO) were all about 0.4 eV too shallow (34 to 71% of their depth). HSE06's gaps of GaN and AlN are 8% too narrow, and the other hybrids' 5 to 16% too wide. Oxides' gaps may be further off.", "relaxation_energies": "Missed. 20 were too large by 0.17 eV on average (53% of the measured mean), as an offset and not a factor, and the other hybrids' were larger still. In GaN about 0.07 eV of that comes from how the measured ones are defined. Changes within a host were good to 28%, and those over 0.1 eV had the right sign in 96% of pairs. Ten phonon energies were 37% too low, largely as they leave out the ions beyond the cell.", "light": "Missed. All 16 energies were too low, by 0.45 eV on average (17%; DD-r²SCAN's missed by 12% and HISS's by 11%) and by up to 1.3 in ZnO, though changes over 0.2 eV within a host all had the right sign. Ten widths in GaN were within 11% on average, but their order was unreliable.", "cross_sections": "Missed badly. 30 of 44 got a value. The 16 that release under three times their relaxation energy were off by a median factor of 10, and by up to 10⁵. The other 14 were off by a median factor of about 6,000, and by up to 10¹⁰ or more, nearly all too low, as were all 7 at attractive centres.", "barriers": "Missed. The cross-sections' own had a value for only 11, which missed by 0.02 eV on average, or as much as their size. Of the 16 classical barriers on the curves, 8 were under 0.1 eV, and the rest were 0.12 to 2.3 eV. So a high barrier or a small cross-section here doesn't show that the real capture is slow."}, "known_error": "A random sample, of 69 levels of 25 defects, was repeated in HSE06 in a cell about twice as large, at one k-point. In gaps over 2 eV the levels moved by 0.3% of the gap on average, the relaxation energies by 1.5% of their mean and the barriers by 5% of theirs. In narrower gaps those were 1.3%, 7% and 27%, the last mostly in a few cases. Cross-sections typically moved under twofold, but at worst by over 10⁵ (in Ge). By the later, fuller set of those repeats, about one in nine distances between the minima, and one in seven Huang–Rhys factors, moved by 10% or more. Searching 26 crossings in all coordinates changed their barriers by about 20% of their mean, and lowered 5 by over 0.1 eV. In a small cell, VASP's HSE06 repeated 172 sums of the two relaxation energies to 0.3% of their mean in the wider gaps, and to 0.5% in the narrower. In one more it ended in another electronic state, and was 55% higher. A barrier that rests on an extended curve is rough. Searching 61 defects again, with three times the random moves, found a lower state at 7 of their 183 stable charges (4%).", "definitions": "Q is the mass-weighted distance along the straight line from the higher charge's minimum (x = 0) to the lower's (x = 1). A charge's relaxation energy is its energy at the other's structure above its own minimum. Its phonon energy is from the cell's curvature along Q about that minimum, and its Huang–Rhys factor counts the phonons in its relaxation. A barrier on the curves is the least classical energy at which the two states meet, with the carrier at its band's edge. Tunnelling or a crossing off the line can make a real activation energy far lower, and a repulsive centre's field adds to it. Marcus's is (released − λ)²/4λ, for the mean relaxation energy λ, where the two are within twofold. A capture is inverted if it releases more than the final charge's relaxation energy. Light's energies are vertical ones, between the level and that band's edge. They're given where they lie in the gap and both charges keep the carrier on the defect, and don't show that it glows. A width is at half height, for a Gaussian. It takes one vibration along the line for all those in the cell, and so is narrower than they would give wherever soft and stiff ones both take part. A cross-section is for direct capture by many phonons alone, into one final structure, and is the coefficient over √(3kT/m), with the density-of-states mass. It leaves out capture through excited or hydrogen-like states, other vibrations, Auger capture and light, so a real one can be far larger. The carrier is taken to be in its band, though many oxides trap holes by themselves. A host's atom between the sites, with an empty site beside it, has sometimes just swung aside by about 1 Å, with its bonds whole. A small v is a vacancy.", "notes_with_values_in_HSE06_unless_they_name_another_method": ["Some of these results are doubtful; see the notes after them."], "band_gap_eV": {"HSE06": 5.59, "DD-r²SCAN": 6.65, "HISS": 6.62, "r²SCAN": 4.91}, "level_above_valence_band_eV": {"HSE06": 4.36, "DD-r²SCAN": 4.84, "HISS": 4.92, "r²SCAN": 3.72}, "distance_between_the_minima_u½Å": {"HSE06": 1.17, "DD-r²SCAN": 1.21, "HISS": 1.2, "r²SCAN": 1.18}, "longest_move_of_an_atom_Å": {"HSE06": 0.18, "DD-r²SCAN": 0.19, "HISS": 0.19, "r²SCAN": 0.18}, "part_of_each_relaxation_energy_from_ions_beyond_the_cell_eV": 0.2, "states": [{"charge": 1, "net_spin_μB": 0, "structure_in_HSE06": "One H lies between the sites, with 1 N at 1.01 Å. One B lies 0.61 Å from a 4-fold site of Al, with 3 N at 1.52 Å and 1 H at 1.78 Å. Those two atoms are 1.78 Å apart.", "relaxation_energy_eV": {"HSE06": 1.24, "DD-r²SCAN": 1.37, "HISS": 1.4, "r²SCAN": 1.23}, "phonon_energy_meV": {"HSE06": 80, "DD-r²SCAN": 83, "HISS": 84, "r²SCAN": 79}, "Huang_Rhys_factor": {"HSE06": 15.0, "DD-r²SCAN": 16.0, "HISS": 16.0, "r²SCAN": 15.0}}, {"charge": 0, "net_spin_μB": 1, "structure_in_HSE06": "One H lies between the sites, with 1 N at 1.02 Å. One B lies 0.79 Å from a 4-fold site of Al, with 3 N at 1.59 to 1.60 Å, 1 H at 1.88 Å and 2 Al at 2.45 to 2.46 Å. Those two atoms are 1.89 Å apart.", "relaxation_energy_eV": {"HSE06": 0.81, "DD-r²SCAN": 0.91, "HISS": 0.93, "r²SCAN": 0.8}, "phonon_energy_meV": {"HSE06": 70, "DD-r²SCAN": 73, "HISS": 75, "r²SCAN": 69}, "Huang_Rhys_factor": {"HSE06": 11.0, "DD-r²SCAN": 11.0, "HISS": 12.0, "r²SCAN": 11.0}}], "electron_capture": {"reaction": "B_Al–H_i(+1) + e⁻ → B_Al–H_i(0)", "centre": "attractive", "energy_released_eV": {"HSE06": 1.23, "DD-r²SCAN": 1.81, "HISS": 1.7, "r²SCAN": 1.19}, "Marcus's_barrier_eV": {"HSE06": 0.01, "DD-r²SCAN": 0.1, "HISS": 0.06, "r²SCAN": 0.01}, "emitted_light_eV": {"HSE06": 0.42, "DD-r²SCAN": 0.9, "HISS": 0.77, "r²SCAN": 0.38}, "its_width_at_0_K_eV": {"DD-r²SCAN": 0.51, "HISS": 0.52}, "absorbed_light_that_frees_the_carrier_eV": {"HSE06": 2.47, "DD-r²SCAN": 3.19, "HISS": 3.1, "r²SCAN": 2.42}, "doubts_on_the_cross_section": "An attractive centre often captures much faster through its hydrogen-like states.", "direct_multiphonon_cross_section_at_300_K_cm²": {"HSE06": 3.5e-15, "DD-r²SCAN": 3.5e-17, "HISS": 1.8e-16, "r²SCAN": 4.6e-15}, "its_range_among_the_hybrids_in_decades": 2.0, "in_HSE06": {"coupling_eV_per_u½Å": 0.029, "coupling_taken_at": "B_Al–H_i(0)", "Sommerfeld_factor_at_300_K": 11.0, "coefficient_at_300_K_cm³_per_s": 7.5e-08, "cross_section_cm²": {"150 K": 6.7e-15, "450 K": 2.7e-15}, "its_activation_energy_near_300_K_eV": -0.02}}, "hole_capture": {"reaction": "B_Al–H_i(0) + h⁺ → B_Al–H_i(+1)", "centre": "neutral", "energy_released_eV": {"HSE06": 4.36, "DD-r²SCAN": 4.84, "HISS": 4.92, "r²SCAN": 3.72}, "Marcus's_barrier_eV": {"HSE06": "over 2.5", "DD-r²SCAN": "over 2.5", "HISS": "over 2.5", "r²SCAN": 1.79}, "emitted_light_eV": {"HSE06": 3.12, "DD-r²SCAN": 3.46, "HISS": 3.52, "r²SCAN": 2.48}, "its_width_at_0_K_eV": {"HSE06": 0.8, "DD-r²SCAN": 0.84, "HISS": 0.86, "r²SCAN": 0.79}, "absorbed_light_that_frees_the_carrier_eV": {"HSE06": 5.17, "DD-r²SCAN": 5.75, "HISS": 5.85, "r²SCAN": 4.52}, "doubts_on_the_cross_section": "In HSE06 the capture releases over three times its relaxation energy, where one vibration gives far too little, and other routes usually take over.", "direct_multiphonon_cross_section_at_300_K_cm²": {"HSE06": "under 1e-24", "DD-r²SCAN": "under 1e-24", "HISS": "under 1e-24", "r²SCAN": 5.5e-23}, "in_HSE06": {"coupling_eV_per_u½Å": 0.024, "coupling_taken_at": "B_Al–H_i(+1)", "Sommerfeld_factor_at_300_K": 1.0}}, "agreement_between_methods": {"the_level_lies": {"in the gap's upper half": "HSE06, DD-r²SCAN, HISS and r²SCAN"}, "the_lower_barrier_on_the_curves_is": {"the electron's": "HSE06, DD-r²SCAN, HISS and r²SCAN"}, "the_electron's_capture_is": {"inverted": "HSE06, DD-r²SCAN, HISS and r²SCAN"}, "the_hole's_capture_is": {"inverted": "HSE06, DD-r²SCAN, HISS and r²SCAN"}, "range_of_λ_among_the_hybrids_as_percent_of_its_mean": 12}, "atoms_in_HSE06": {"orbital_that_takes_the_carrier": "By Löwdin's projections at x = 0.5 and one k-point, which can make like atoms differ, it has 49% on B1 (mostly p), and 2% on the half of the atoms that is furthest from the defect.", "bonds_and_near_distances_that_change_most_Å_from_+1_to_0": ["Al4–B1 2.667 → 2.447", "Al5–B1 2.677 → 2.459", "N2–B1 1.519 → 1.596", "N4–B1 1.523 → 1.596", "N3–B1 1.523 → 1.595", "Al6–N3 1.996 → 1.930"], "columns": "atom | place at x = 0, in Å from the defect's middle | move to x = 1, in Å | moments at x = 0 and 1, in μB | Bader charges likewise", "nearest_atoms": ["H1 | 0.71 0.42 -0.32 | -0.04 -0.03 0.06 | 0.00 0.01 | 0.31 0.37", "B1 | -0.71 -0.42 0.32 | -0.15 -0.08 0.04 | 0.00 0.35 | 2.21 1.57", "N1 | 1.56 0.90 -0.60 | -0.04 -0.03 0.03 | 0.00 0.01 | -2.00 -2.06", "N2 | -0.32 -0.19 1.77 | 0.01 0.01 0.05 | 0.00 0.05 | -2.41 -2.41", "N3 | -1.63 0.58 -0.37 | -0.02 0.07 -0.05 | 0.00 0.07 | -2.40 -2.43", "N4 | -0.31 -1.71 -0.37 | 0.04 -0.05 -0.05 | 0.00 0.07 | -2.40 -2.43", "Al1 | 1.40 0.80 -2.49 | -0.02 -0.01 0.03 | 0.00 0.00 | 2.49 2.49", "Al2 | 1.38 2.64 0.09 | -0.01 -0.02 0.00 | 0.00 0.00 | 2.49 2.48", "Al3 | 2.98 -0.13 0.09 | -0.01 0.00 0.00 | 0.00 0.00 | 2.49 2.48", "Al4 | -3.36 -0.17 0.12 | 0.08 -0.02 0.02 | 0.00 0.08 | 2.48 2.48", "Al5 | -1.83 -2.84 0.12 | 0.02 0.08 0.02 | 0.00 0.07 | 2.48 2.48", "Al6 | -1.72 2.51 0.12 | 0.00 -0.01 -0.01 | 0.00 0.01 | 2.48 2.48"]}, "curves_in_HSE06": {"columns": "x | Q in u½Å | the cell's energy in eV above its own minimum, of B_Al–H_i(+1) | of B_Al–H_i(0). Brackets mark a point that the curve leaves out, as one charge's electrons are changing their state there or before it, and a dash one that wasn't obtained.", "points": ["-1.61 | -1.88 | 2.591 | (3.651)", "-1.17 | -1.37 | 1.394 | 2.481", "-0.76 | -0.89 | 0.597 | 1.647", "-0.37 | -0.43 | 0.139 | 1.045", "0.00 | 0.00 | 0.000 | 0.613", "0.25 | 0.29 | 0.065 | 0.370", "0.50 | 0.59 | 0.261 | 0.176", "0.75 | 0.88 | 0.585 | 0.047", "1.00 | 1.17 | 1.036 | 0.000", "1.44 | 1.68 | 2.114 | 0.164", "1.83 | 2.14 | 3.363 | 0.616", "2.23 | 2.61 | 4.902 | 1.408", "2.65 | 3.10 | 6.750 | 2.603"]}, "host_crystal": {"primitive_cell_Å": ["3.1071 0.0000 0.0000", "-1.5536 2.6908 0.0000", "0.0000 0.0000 4.9789"], "supercell_matrix": [[-4, 0, 0], [1, -2, 2], [2, 5, 0]], "nearest_image_Å": 12.4, "means_over_directions_in_r²SCAN": {"optical_permittivity": 4.24, "static_permittivity": 8.23, "mean_longitudinal_optical_phonon_meV": 113}, "masses_of_one_band_and_valley_in_HSE06": {"electron": {"density_of_states": 0.3, "harmonic_mean": 0.3}, "hole": {"density_of_states": 1.6, "harmonic_mean": 0.64}}}, "notes_on_the_results": {"notes_with_values_in_HSE06_unless_they_name_another_method": ["B_Al–H_i(0) is never the lowest charge (a negative U), by at least 0.43 eV: +1 and -1 are equal at 3.93 eV from the valence band's edge."]}, "run_times": ["HSE06 relaxation and search for lower electronic states in our DFT code, 3 runs (161 atoms): 18 to 21 s each on one H100.", "HSE06 in our DFT code: both charges' relaxations, the points of both curves, and the searches for lower electronic states (161 atoms): 113 s on one H100.", "HSE06 relaxation of the perfect supercell, and band edges in the primitive cell, in our DFT code (160 atoms): 16 s on one H200.", "HSE06 electron–phonon couplings with the band edges in our DFT code (161 atoms): 77 s on one H100.", "DD-r²SCAN in our DFT code: both charges' relaxations, the points of both curves, and the searches for lower electronic states (161 atoms): 148 s on one H100.", "DD-r²SCAN relaxation of the perfect supercell, and band edges in the primitive cell, in our DFT code (160 atoms): 17 s on one H200.", "HISS in our DFT code: both charges' relaxations, the points of both curves, and the searches for lower electronic states (161 atoms): 246 s on one H100.", "HISS relaxation of the perfect supercell, and band edges in the primitive cell, in our DFT code (160 atoms): 34 s on one H200.", "r²SCAN in our DFT code: both charges' relaxations, the points of both curves, and the searches for lower electronic states (161 atoms): 453 s on 32 vCPUs (AMD EPYC 9755).", "r²SCAN relaxation of the perfect supercell, and band edges in the primitive cell, in our DFT code (160 atoms): 12 s on one H200."]}